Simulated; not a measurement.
{"step": "Me-amd* + N2H4* → HMe-amd* + NH2NH*", "abbreviations": {"HMe-amd": "N,N'-dimethylacetamidine, C4H10N2", "Me-amd": "N,N'-dimethylacetamidinate, C4H9N2"}, "face": "Cu(111)", "about": "Part of a network of reactions for the thermal atomic layer deposition of Cu on itself. The slab was cut from the crystal at rev-vdW-DF2's lattice (a = 3.608 Å), and is 6.2 Å thick, with its lowest 50% of atoms held. In rev-vdW-DF2's tests of this slab with Cl, CO and an adatom, a finer k-mesh than the energies' moved an energy of adsorption by up to 0.02 eV (1.4%), a wider cell (where the site was the same) by 0.03 eV (2.2%), and more held layers by 0.04 eV (3.0%), where the percentages are of those energies' mean size.", "method": "Plane-wave PAW DFT in our DFT code. rev-vdW-DF2 made the structures and vibrations, from starts that learned potentials proposed, and r²SCAN+rVV10, optB88-vdW and RPBE are single points on those structures. optB88-vdW is close kin to rev-vdW-DF2, so their agreement shows little, and RPBE has no dispersion, so it binds large fragments too weakly. A star marks what is adsorbed. Each fragment is alone in its cell on a clean face, where a film that grows is crowded and rough. Energies are electronic, with no zero-point energy unless they say so. The slab is Cu64, with its lowest 32 atoms held, in a cell of 0.90 nm² by 25 Å, with a dipole correction. Its k-mesh is 2×2 shifted for structures and 4×4 shifted for energies, which are extrapolated from a Gaussian smearing of 0.2 eV. Each energy had a search for lower electronic states. rev-vdW-DF2's also tested for a magnet, and the other methods have spin only where it found one. Wavenumbers are with the slab held still, so by the reduced mass the stretch of a bond to one of its atoms is too low, by up to about half where that atom is much the lighter. Reactants and products are each at their lowest found, and apart, from runs that aren't among those timed here. Atoms count as bonded within 1.22 times the sum of their covalent radii plus 0.1 Å, and hollows of different stacking aren't told apart.", "search": "The learned potential PET-MAD began 18 scans and 40 guesses with the bonds half made, and refined the lowest, which it also tried at 24 other places. Another learned potential climbed from 32 copies of the lowest tops. DFT tried 3 of the lowest paths, and a lower one may exist. Moves between sites and conformers are taken to be faster than the step. One calculator jumped between all these structures, which is the likely cause of any warning on its trajectory's energy.", "known_errors": ["Against 15 barriers of small molecules on Ru, Rh, Ir and NiAl, derived from measurements (three are those of functionals that match molecular beams, one of them RPBE), the mean absolute error was 0.41 eV (46% of the mean size) in rev-vdW-DF2, 0.50 (55%) in r²SCAN+rVV10, 0.35 (39%) in optB88-vdW and 0.16 (18%) in RPBE. On average rev-vdW-DF2 put the 7 from the gas 0.56 eV (77%) too low, the 5 splittings on the surface 0.29 eV (31%) too low and the 3 recombinations 0.28 eV (22%) too high. In rev-vdW-DF2, 29 differences between them of over 0.2 eV (0.87 on average) were 58% off, and 86% had the right sign. So rev-vdW-DF2 missed our pass mark (0.2 eV and 25%, with differences under 50% off and 85% right in sign). RPBE met it. Trends between faces are barely tested. No measured case had a halogen, a precursor or a large ligand, or was on Mo or a silicide.", "A random 162 steps were searched again on PET-MAD alone, about three times as hard and from another seed. In rev-vdW-DF2 its top was over 0.1 eV lower (about 14% of a typical barrier) in 24, and that much higher in 11. Only 10 of the lower ones were converged saddles that lead to the products, and those were at most 0.5 eV lower.", "As a test of the program alone, VASP made r²SCAN+rVV10 single points on the same structures for 1099 steps of smaller fragments without spin. Its barriers differed from our DFT code's by a mean 0.004 eV (0.6% of their mean size), and by at most 0.03."], "outcome": "The top is a saddle that was converged on DFT's forces, with a negative curvature along its mode. DFT relaxations from its two sides gave the structures before and after it. Those could stop at 0.05 eV/Å, so either may be a shelf and no true minimum.", "top_above_the_reactants_eV": {"rev-vdW-DF2": 0.45, "r²SCAN+rVV10": 0.45, "optB88-vdW": 0.47, "RPBE": 0.83, "range": "0.38 eV, 69% of their mean size (0.02 eV without RPBE)"}, "reaction_energy_eV": {"rev-vdW-DF2": 0.04, "r²SCAN+rVV10": 0.0, "optB88-vdW": 0.07, "RPBE": 0.16, "range": "0.16 eV, of values near zero (0.07 eV without RPBE)", "signs": "too near zero to tell"}, "rates": {"about": "By transition-state theory, at kT/h over the highest in free energy of the top and the two sides, with no tunnelling, diffusion or count of equivalent paths. Where two fragments meet, a constant is per site, and is to be multiplied by both coverages. The adsorbate's atoms vibrate harmonically on a rigid slab, with imaginary modes and those under 50 cm⁻¹ raised to that, which understates the entropy of what is loosely bound.", "°C": [200, 300, 400], "forward": {"rev-vdW-DF2_zero_point_change_to_the_top_eV": -0.13, "rev-vdW-DF2_prefactor_over_the_top_at_300_°C_per_s": "9.9e+10", "log10_rate_constant_per_s": {"rev-vdW-DF2": [7.5, 8.1, 8.5], "r²SCAN+rVV10": [7.5, 8.1, 8.5], "optB88-vdW": [7.4, 8.0, 8.4], "RPBE": [3.5, 4.8, 5.7], "range": [4.0, 3.3, 2.8], "range_without_RPBE": [0.1, 0.1, 0.1]}}, "backward": {"rev-vdW-DF2_zero_point_change_to_the_top_eV": -0.13, "rev-vdW-DF2_prefactor_over_the_top_at_300_°C_per_s": "1.3e+12", "log10_rate_constant_per_s": {"rev-vdW-DF2": [9.1, 9.6, 10.0], "r²SCAN+rVV10": [8.7, 9.3, 9.7], "optB88-vdW": [9.3, 9.8, 10.2], "RPBE": [6.4, 7.4, 8.1], "range": [2.9, 2.4, 2.1], "range_without_RPBE": [0.6, 0.5, 0.5]}}}, "in_rev-vdW-DF2": {"apart": {"Me-amd*": "N to 1 Cu (×2)", "N2H4*": "N to 1 Cu", "HMe-amd*": "N to 1 Cu", "NH2NH*": "N to 2 Cu; N to 1 Cu"}, "along_the_path": {"before": {"eV_against_the_top_on_the_structures_mesh": -0.37, "parting_N16–H17_Å": 1.03, "forming_N11–H17_Å": 2.12, "bonded": "N to 1 Cu (×4)"}, "top": {"eV_against_the_top_on_the_structures_mesh": 0.0, "parting_N16–H17_Å": 1.36, "forming_N11–H17_Å": 1.24, "bonded": "N to 1 Cu (×4)"}, "after": {"eV_against_the_top_on_the_structures_mesh": -0.05, "parting_N16–H17_Å": 1.7, "forming_N11–H17_Å": 1.07, "bonded": "N to 1 Cu (×4)"}}, "at_the_top": {"bonds_to_the_slab_Å": {"N5–Cu(s)": [2.06], "N11–Cu(s)": [2.19], "N16–Cu(s)": [1.99], "N19–Cu(s)": [2.12]}, "own_bonds_Å": {"C1–N5": 1.46, "N5–C6": 1.32, "C6–C7": 1.51, "C6–N11": 1.38, "N11–C12": 1.47, "N11–H17": 1.24, "N16–N19": 1.47}, "bader_charge_e": -0.43, "bader_charges_e": {"C1": 0.32, "N5": -1.11, "C6": 0.98, "C7": 0.01, "N11": -1.1, "C12": 0.31, "N16": -0.74, "N19": -0.69}, "work_function_eV": {"clean": 5.02, "with_it": 3.02}, "d_band_centre_of_the_bonded_atoms_when_clean_eV": -2.44, "largest_move_of_a_slab_atom_Å": 0.2, "wavenumbers_cm-1": "880i 51 67 85 97 103 124 160 178 198 211 229 251 274 292 316 389 394 409 457 530 535 618 628 793 893 949 998 1024 1050 1073 1093 1101 1121 1142 1158 1253 1326 1349 1375 1387 1404 1411 1425 1433 1438 1441 1455 1528 1555 1656 2852 2889 2932 2941 2956 2977 2979 3017 3049 3287 3351 3386", "structure_Å": "C1 0.00 0.00 2.89; H2 -0.08 -0.10 3.99; H3 0.86 0.66 2.65; H4 -0.90 0.52 2.53; N5 0.10 -1.29 2.22; C6 0.85 -2.22 2.77; C7 1.81 -1.91 3.89; H8 1.35 -2.09 4.87; H9 2.70 -2.56 3.82; H10 2.14 -0.87 3.85; N11 0.75 -3.50 2.28; C12 1.47 -4.57 2.99; H13 2.56 -4.51 2.83; H14 1.26 -4.57 4.08; H15 1.14 -5.53 2.57; N16 -1.79 -3.88 1.97; H17 -0.45 -3.78 2.19; H18 -2.29 -3.18 2.52; N19 -2.48 -5.17 2.11; H20 -3.38 -5.05 2.59; H21 -1.91 -5.81 2.67; Cu(s) -0.30 -1.28 0.20; Cu(s) 1.01 -3.56 0.11; Cu(s) -1.65 -3.49 0.02; Cu(s) -2.85 -5.78 0.11"}}, "run_times": ["a search for a fragment's poses with the learned potential PET-MAD (79 atoms): 983 s on 16 vCPUs (Intel Xeon).", "a search for a step's saddles with the learned potential PET-MAD (85 atoms): 1,444 s on 16 vCPUs (Intel Xeon).", "rev-vdW-DF2 search for a saddle and its ends in our DFT code, with the learned potential PET-MAD choosing the steps (85 atoms): 1,682 s on 16 vCPUs (Intel Xeon).", "rev-vdW-DF2 relaxation of a slab in our DFT code (64 atoms): 33 s on 16 vCPUs (AMD EPYC).", "rev-vdW-DF2 single point on a slab in our DFT code, with a search for lower electronic states, 3 runs (64 to 85 atoms): 22 to 600 s each on 16 vCPUs (AMD EPYC, Intel Xeon).", "r²SCAN+rVV10 single point on a slab in our DFT code, with a search for lower electronic states, 2 runs (64 to 85 atoms): 210 to 478 s each on 16 vCPUs (AMD EPYC, Intel Xeon).", "optB88-vdW single point on a slab in our DFT code, with a search for lower electronic states, 2 runs (64 to 85 atoms): 73 to 87 s each on 16 vCPUs (AMD EPYC, Intel Xeon).", "RPBE single point on a slab in our DFT code, with a search for lower electronic states, 2 runs (64 to 85 atoms): 50 to 159 s each on 16 vCPUs (AMD EPYC, Intel Xeon).", "searches for saddles and their ends with a learned potential, and not DFT (85 atoms): 22 s on one shared H100.", "rev-vdW-DF2 force constants of an adsorbate by finite differences in our DFT code, 4 runs (85 atoms): 529 to 1,176 s each on 16 vCPUs (AMD EPYC, Intel Xeon)."]}